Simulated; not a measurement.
{"formula": "Ba2PtO3", "space_group": "Immm", "property": "relaxed structure and formation energy", "method": {"name": "r²SCAN", "program": "dft", "known_error": "On oxides and halides in our tests, it missed measured formation enthalpies by 0.07 eV per atom and volumes by 1% on average. Its competing phases and elements may have used one too. Put on one zero, their energies agreed within 0.13 meV per atom in nine of ten, but about one magnetic run in fifty ended in another state."}, "notes": ["The values with spin–orbit coupling rest on a further run, with no atom moved. All the others leave it out.", "The hull is built from a list of measured and predicted phases of these elements, in the same method. Most of those were relaxed by a learned potential and then loosely by DFT, which in a few left the potential's cell as it was.", "In our tests the cohesive energies of 22 transition metals missed by 0.4 eV per atom on average, and a compound carries its elements' errors in proportion.", "A label such as O1 counts that element's sites, in the structure's order.", "The formation energy is relative to bcc Ba, fcc Pt and O₂ molecules.", "Our list of phases has no other structure of this formula, so none was compared."], "caution": "Some of these results are doubtful; see the notes after them.", "values": {"formation_energy_eV_per_atom": -2.184, "energy_above_hull_meV_per_atom": 0, "cohesive_energy_eV_per_atom": 5.23, "band_gap_eV": 0.38, "gap_is_direct": false, "least_direct_gap_eV": 1.08, "density_g_per_cm3": 8.12, "volume_Å3_per_atom": 17.64, "magnetic_order": "none", "formation_energy_with_spin_orbit_eV_per_atom": -2.184, "band_gap_with_spin_orbit_eV": 0.4, "least_direct_gap_with_spin_orbit_eV": 0.94, "dimensions_of_bonding": 3, "is_polar": false, "nearest_neighbours_Å": {"Pt–O": 2.04, "Ba–O": 2.65}, "neighbours": {"Ba": "7 O (1 at 2.65, 2 at 2.75 and 4 at 2.83 Å)", "Pt": "4 O (2 at 2.04 and 2 at 2.07 Å) [PtO₄ square]", "O1": "2 Pt at 2.04 Å (180° apart) and 4 Ba at 2.75 Å", "O2": "1 Pt at 2.07 Å and 5 Ba (1 at 2.65 and 4 at 2.83 Å)"}, "shortest_distances_of_other_pairs_Å": {"Ba–Pt": 3.42, "Ba–Ba": 3.86, "Pt–Pt": 3.9}, "lowest_mixture_of_other_formulas": [{"formula": "Ba4PtO6", "space_group": "R-3c", "share_of_atoms": 0.917, "formation_energy_eV_per_atom": -2.367, "structure_is_from": "the Materials Project"}, {"formula": "Pt", "share_of_atoms": 0.083}], "energy_above_that_mixture_meV_per_atom": -14}, "structure": {"cell": {"a": 3.903, "b": 4.079, "c": 13.294}, "sites": [["Ba", "4i", 0, 0, 0.3548], ["Pt", "2a", 0, 0, 0], ["O", "2d", 0.5, 0, 0.5], ["O", "4i", 0, 0, 0.1554]], "relaxed_in": "r²SCAN", "before_relaxation": {"source": "a calculated one, made by putting other elements into a structure from the Materials Project or the Crystallography Open Database and relaxing it with the learned potential PET-OMat", "space_group": "Immm", "cell": {"a": 3.957, "b": 4.122, "c": 13.447}, "sites": [["Ba", "4i", 0, 0, 0.3549], ["Pt", "2a", 0, 0, 0], ["O", "2d", 0.5, 0, 0.5], ["O", "4i", 0, 0, 0.1553]]}}, "notes_on_the_results": {"notes": ["A learned potential took the relaxation's first steps, and DFT finished it. Its relaxation looked for no distortion of lower symmetry, except any that an order of spins or orbitals brings. A separate calculation of its harmonic phonons, in the same method, gave an imaginary mode. That may mean that the crystal would distort at 0 K. These values are for the structure as given.", "With a gap as narrow as this crystal's, r²SCAN can put the wrong valley lowest, as it does in Ge.", "Through its 7 O, Ba shares faces with 2 Ba, edges with 7 Ba and 4 Pt, and corners with 6 Ba and 1 Pt. Through its 4 O, Pt shares edges with 8 Ba, and corners with 2 Ba and 2 Pt (Pt–O–Pt 180°).", "The relaxed crystal is itself among the listed phases, one built by analogy with a form of Ba₂PdO₃.", "No moments survive from a start with parallel spins.", "The band gap is indirect, from the zone-boundary point k = (0.5, 0.5, 0) to the zone-boundary point k = (0, 0, 1). The least direct gap lies at the zone-boundary point k = (0.5, 0.5, 0). Here k is in the reciprocal axes of the conventional cell.", "In r²SCAN, a gap as narrow as this crystal's is often half the real one, or less."]}, "run_times": {"relaxation_and_ground_state": ["The learned potential PET-MAD, first guess at the structure, which DFT may not use (6 atoms): 11 s on 4 vCPUs (AMD EPYC).", "r²SCAN single point, 6 runs (6 atoms): from 3 s (144 k-points, light settings) to 9 s (144 k-points, spin-polarised, light settings) on 4 vCPUs (AMD EPYC), summing to 42 s.", "r²SCAN relaxation (6 atoms, 200 k-points, 5 steps): 9 s on 4 vCPUs (AMD EPYC).", "r²SCAN single point with band energies, 3 runs (6 atoms, 240 k-points): from 4 s (bands at 28 k-points) to 8 s (bands at 221 k-points) on 4 vCPUs (AMD EPYC), summing to 19 s.", "r²SCAN+SOC single point with band energies (6 atoms, 144 k-points, bands at 11 k-points): 12 s on 4 vCPUs (AMD EPYC).", "Together these used 6.2 vCPU-minutes."]}}